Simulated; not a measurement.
{"formula": "MgWF6", "space_group": "R-3", "property": "electronic permittivity and Born charges", "method": {"name": "HSE06 perturbation theory, with the ions held, on the structure from r²SCAN+U (U = 3 eV on W), in its magnetic order", "program": "dft", "known_error": "In our tests of HSE06 on 15 magnetic insulators, beside four in which it gave no value or didn't finish, the electronic permittivity was typically 6% from the measured one, and no crystal's mean error was much over 10%, except in two compounds of Eu, whose values were 20 and 51% too high, but no tested crystal had a moment on a 4d or 5d metal."}, "notes": ["The indices and the reflectance, at normal incidence, hold well below the gap and above the vibrations, and the polarisability is by Clausius and Mossotti's relation. A single permittivity is a mean over directions, and the single index and the reflectance follow from the mean electronic permittivity. The principal indices are listed lowest first, and the birefringence is their spread.", "Tensors have x along a and y in the plane of a and b, and a Born tensor is that of the atom at its site's listed position, with a row for each direction of the field.", "The structure's stability wasn't tested in HSE06.", "The values leave out spin–orbit coupling.", "The remaining notes are on the crystal's structure and ground state.", "The gap in r²SCAN+U may be too narrow, but a U on Mo or W can also open a gap in a crystal that is really a metal.", "The magnetic orders were compared without spin–orbit coupling, which is strong on W, and can change which is lowest.", "r²SCAN+U can choose the wrong magnetic order, or give one to a crystal that really has none."], "caution": "The crystal's structure or ground state is in some doubt; see the notes after the results.", "values": {"electronic_permittivity": 2.16, "refractive_index": 1.47, "principal_refractive_indices": [1.466, 1.466, 1.474], "birefringence": 0.008, "reflectance_below_the_gap": 0.036, "electronic_polarisability_Å3_per_formula_unit": 7.11, "electronic_permittivity_tensor": [[2.15, 0, 0], [0, 2.15, 0], [0, 0, 2.17]], "born_charges_e": [{"site": "Mg", "mean": 2.37, "tensor": [[2.31, -0.31, 0], [0.31, 2.31, 0], [0, 0, 2.49]]}, {"site": "W", "mean": 4.13, "tensor": [[4.06, 0.13, 0], [-0.13, 4.06, 0], [0, 0, 4.27]]}, {"site": "F", "mean": -1.08, "tensor": [[-1.07, -0.44, 0.5], [-0.5, -1.05, 0.47], [0.49, 0.44, -1.13]]}]}, "structure": {"cell": {"a": 5.142, "c": 14.021}, "sites": [["Mg", "3a", 0, 0, 0], ["W", "3b", 0, 0, 0.5], ["F", "18f", 0.003, 0.3874, 0.2512]], "relaxed_in": "r²SCAN+U (U = 3 eV on W)", "starting_structure": "a calculated one from the Materials Project"}, "ground_state": {"method": "r²SCAN+U", "program": "dft", "energy_above_hull_meV_per_atom": 0, "magnetic_order": "ferromagnetic", "kind_of_order_is_decided_in_this_method": false}, "notes_on_the_results": {"notes": ["The remaining notes are on the crystal's structure and ground state.", "The magnetic order is undecided, since the lowest states are too close to rank with confidence."]}, "run_times": {"this_property": ["HSE06 single point (8 atoms, 50 k-points, spin-polarised): 39 s on 16 vCPUs (AMD EPYC).", "HSE06 DFPT permittivity and Born charges with their ground state (8 atoms, 50 k-points, further k-points of its own for the field's response, spin-polarised): 77 s on 16 vCPUs (AMD EPYC).", "Together these used 31 vCPU-minutes."]}}